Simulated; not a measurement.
{"formula": "MgZr2Zn2", "space_group": "P4/mbm", "property": "relaxed structure and formation energy", "method": {"name": "r²SCAN", "program": "dft", "known_error": "On alloys and other crystals with few anions or none in our tests, it missed measured formation enthalpies by 0.05 eV per atom and volumes by 1.5% on average. Its competing phases and elements may have used any of our builds. Put on one zero, their energies agreed within 0.13 meV per atom in nine of ten, but about one magnetic run in fifty ended in another state."}, "notes": ["A learned potential took the relaxation's first steps, and DFT finished it. No distortion of lower symmetry was looked for, except any that an order of spins or orbitals brings, so the crystal may be unstable against one.", "The hull is built from a list of measured and predicted phases of these elements, in the same method. Most of those were relaxed by a learned potential and then loosely by DFT, which in a few left the potential's cell as it was.", "In our tests the cohesive energies of 22 transition metals missed by 0.4 eV per atom on average, and a compound carries its elements' errors in proportion.", "The states at the Fermi level are averaged over about 0.1 eV.", "The formation energy is relative to hcp Mg, ω-Zr (lower in r²SCAN than its usual form) and hcp Zn.", "Our list of phases has no other structure of this formula, so none was compared."], "structure": {"cell": {"a": 7.404, "c": 3.498}, "sites": [["Mg", "2a", 0, 0, 0], ["Zr", "4h", 0.1733, 0.6733, 0.5], ["Zn", "4g", 0.376, 0.876, 0]], "relaxed_in": "r²SCAN", "before_relaxation": {"source": "a calculated one from the Alexandria database", "space_group": "P4/mbm", "cell": {"a": 7.46, "c": 3.506}, "sites": [["Mg", "2a", 0, 0, 0], ["Zr", "4h", 0.1726, 0.6726, 0.5], ["Zn", "4g", 0.375, 0.875, 0]]}}, "values": {"formation_energy_eV_per_atom": -0.23, "energy_above_hull_meV_per_atom": 27, "cohesive_energy_eV_per_atom": 3.44, "band_gap_eV": 0.0, "states_at_fermi_level_per_eV_per_atom": 0.56, "unenhanced_sommerfeld_coefficient_mJ_per_K2_per_mol_of_atoms": 1.32, "density_g_per_cm3": 5.84, "volume_Å3_per_atom": 19.18, "magnetic_order": "none", "dimensions_of_bonding": 3, "is_polar": false, "nearest_neighbours_Å": {"Zn–Zn": 2.6, "Zr–Zn": 2.75, "Mg–Zn": 2.93}, "neighbours": {"Mg": "4 Zn at 2.93 Å, 8 Zr at 3.25 Å and 2 Mg at 3.50 Å", "Zr": "6 Zn (2 at 2.75 and 4 at 2.84 Å), 4 Mg at 3.25 Å and 2 Zr at 3.50 Å", "Zn": "1 Zn at 2.60 Å, 6 Zr (2 at 2.75 and 4 at 2.84 Å) and 2 Mg at 2.93 Å"}, "lowest_mixture_of_other_formulas": [{"formula": "ZrZn", "space_group": "Pm-3m", "share_of_atoms": 0.8, "formation_energy_eV_per_atom": -0.322, "structure_is_from": "the Materials Project"}, {"formula": "Mg", "share_of_atoms": 0.2}], "energy_above_that_mixture_meV_per_atom": 27}, "notes_on_the_results": {"notes": ["No lower state came from starting with parallel or opposed spins."]}, "run_times": {"relaxation_and_ground_state": ["The learned potential PET-MAD, first guess at the structure, which DFT may not use (10 atoms): 11 s on 4 vCPUs (Intel Xeon).", "r²SCAN single point, 9 runs (10 atoms): from 7 s (160 k-points, light settings) to 25 s (160 k-points, spin-polarised, light settings) on 4 vCPUs (AMD EPYC), summing to 2.1 min.", "r²SCAN single point, 3 runs (20 atoms, 96 k-points, spin-polarised, light settings): 9 to 11 s each on 16 vCPUs (AMD EPYC), summing to 30 s.", "r²SCAN relaxation (10 atoms, 192 k-points, 8 steps): 24 s on 4 vCPUs (AMD EPYC).", "r²SCAN relaxation (10 atoms, 448 k-points, 4 steps): 9 s on 16 vCPUs (AMD EPYC).", "r²SCAN single point with band energies (10 atoms, 224 k-points, bands at 138 k-points): 9 s on 16 vCPUs (AMD EPYC).", "Together these used 24 vCPU-minutes."]}}